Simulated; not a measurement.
{"fragment": "SiH2I", "formula": "SiH2I", "face": "NbSi₂(10-12)", "about": "Part of a network of reactions for the thermal atomic layer deposition of NbSi2 on itself. The slab was cut from the crystal at rev-vdW-DF2's lattice (a = 4.810, c = 6.607 Å), and is 7.6 Å thick, with its lowest 52% of atoms held and Si outermost. In rev-vdW-DF2 it had the lowest surface energy, by only 1 to 3%, of 24 endings of 6 low-index faces that aren't polar, each in its smallest cell, at chemical potentials midway between those of the film's equilibria with its two neighbouring solids. In rev-vdW-DF2's tests of this slab with Cl, CO and an adatom, a finer k-mesh than the energies' moved an energy of adsorption by up to 0.006 eV (0.5%), a wider cell (where the site was the same) by 0.01 eV (1.0%), and more held layers by 0.03 eV (2.5%), where the percentages are of those energies' mean size.", "method": "Plane-wave PAW DFT. rev-vdW-DF2 made the structures and vibrations, from starts that learned potentials proposed, and r²SCAN+rVV10, optB88-vdW and RPBE are single points on those structures. optB88-vdW is close kin to rev-vdW-DF2, so their agreement shows little, and RPBE has no dispersion, so it binds large fragments too weakly. A star marks what is adsorbed. Each fragment is alone in its cell on a clean face, where a film that grows is crowded and rough. Energies are electronic, with no zero-point energy unless they say so. The slab is Nb27Si60, with its lowest 45 atoms held, in a cell of 1.53 nm² by 25 Å, with a dipole correction. Its k-mesh is 2×2 shifted for structures and 3×3 shifted for energies, which are extrapolated from a Gaussian smearing of 0.2 eV. Each energy had a search for lower electronic states. rev-vdW-DF2's also tested for a magnet, and the other methods have spin only where it found one. Free molecules and solids were relaxed in rev-vdW-DF2 too, in cells and meshes of their own, and each method has one cutoff for them and the slab. Atoms count as bonded within 1.22 times the sum of their covalent radii plus 0.1 Å, and hollows of different stacking aren't told apart. Wavenumbers are with the slab held still, so by the reduced mass the stretch of a bond to one of its atoms is too low, by up to about half where that atom is much the lighter.", "search": "The learned potential PET-MAD relaxed 40 starts, which were made by docking it at random sites. It then tried 16 changes to the lowest. Another learned potential relaxed 96 more starts. DFT relaxed 7 of the proposed structures.", "known_errors": ["Against 9 binding energies of H, O and small molecules on Ru, Rh and Ir, derived from measurements, the mean absolute error was 0.33 eV (29% of the mean size) in rev-vdW-DF2, 0.49 (43%) in r²SCAN+rVV10, 0.33 (29%) in optB88-vdW and 0.29 (25%) in RPBE. In rev-vdW-DF2, all of them were too strong. RPBE's error is mostly that of NH₃ and two alkanes, which it binds too weakly or not at all. In rev-vdW-DF2, 7 differences between them of over 0.2 eV (0.61 on average) were 25% off, and 100% had the right sign. So rev-vdW-DF2 missed our pass mark (0.2 eV and 25%, with differences under 50% off and 85% right in sign). Trends between faces are barely tested. No measured case had a halogen, a precursor or a large ligand, or was on Mo or a compound.", "A random 75 early fragments were searched again, about three times as hard and from another seed. In rev-vdW-DF2 that found a state over 0.1 eV lower (3% of a mean formation energy) in 6 of them, by at most 0.8 eV. The larger ones among them had had about 50 to 65 starts on PET-MAD, where later ones have 112."], "first_starts_that_became_something_else_on_PET-MAD": {"SiH2* + I*": 7, "SiHI* + H*": 2}, "formation_energy_eV": {"reaction": "SiH4(g) + HI(g) → SiH2I* + 1.5 H2(g)", "rev-vdW-DF2": -2.04, "r²SCAN+rVV10": -2.06, "optB88-vdW": -1.86, "RPBE": -1.18, "range": "0.88 eV, 49% of their mean size (0.20 eV without RPBE)", "signs": "agree"}, "in_rev-vdW-DF2": {"bonded": "Si to 2 Nb and 2 Si; H to 1 Nb; I to 1 Nb and 1 Si", "bonds_to_the_slab_Å": {"Si1–Si(s)": [2.41, 2.66], "Si1–Nb(s)": [2.61, 2.73], "H3–Nb(s)": [1.93], "I4–Si(s)": [2.76], "I4–Nb(s)": [3.04]}, "own_bonds_Å": {"Si1–H2": 1.5, "Si1–H3": 1.72}, "bader_charge_e": -0.58, "bader_charges_e": {"Si1": 0.93, "H2": -0.61, "H3": -0.52, "I4": -0.38}, "work_function_eV": {"clean": 4.98, "with_it": 4.84}, "d_band_centre_of_the_bonded_atoms_when_clean_eV": 0.62, "largest_move_of_a_slab_atom_Å": 0.21, "wavenumbers_cm-1": "47 51 101 191 218 287 538 550 601 1050 1376 2123", "poses_and_their_eV_above_it_on_the_structures_mesh": [["Si to 2 Nb and 2 Si; H to 1 Nb; I to 1 Nb and 1 Si", 0.0], ["Si to 1 Nb and 1 Si; H to 1 Nb", 0.26], ["Si to 1 Nb and 1 Si; H to 1 Nb", 0.34], ["Si to 1 Nb and 1 Si; H to 1 Nb; I to 1 Nb", 0.4]], "structure_Å": "Si1 0.00 0.00 0.93; H2 -0.24 0.02 2.41; H3 0.45 1.66 0.89; I4 2.94 -0.52 2.17; Nb(s) 0.57 1.61 -1.04; Nb(s) 1.90 -1.22 -0.60; Si(s) -1.93 0.54 -0.41; Si(s) -0.42 -2.44 -0.04; Si(s) 2.98 1.24 0.04"}, "notes_on_the_results": {"doubts": ["It is 0.26 eV higher in rev-vdW-DF2 in the lowest pose found with no bond past the usual limit."]}, "run_times": ["a search for a fragment's poses with the learned potential PET-MAD (91 atoms): 212 s on 16 vCPUs (AMD EPYC).", "relaxations with a learned potential, and not DFT (91 atoms): 11 s on one shared H100.", "rev-vdW-DF2 relaxation of a slab, 8 runs (87 to 91 atoms): 33 to 443 s each on 16 vCPUs (AMD EPYC, Intel Xeon).", "rev-vdW-DF2 single point on a slab, with a search for lower electronic states, 3 runs (87 to 91 atoms): 16 to 837 s each on 16 vCPUs (AMD EPYC, Intel Xeon).", "r²SCAN+rVV10 single point on a slab, with a search for lower electronic states, 2 runs (87 to 91 atoms): 89 to 110 s each on 16 vCPUs (AMD EPYC).", "optB88-vdW single point on a slab, with a search for lower electronic states, 2 runs (87 to 91 atoms): 48 to 54 s each on 16 vCPUs (AMD EPYC).", "RPBE single point on a slab, with a search for lower electronic states, 2 runs (87 to 91 atoms): 24 to 46 s each on 16 vCPUs (AMD EPYC).", "rev-vdW-DF2 force constants of an adsorbate by finite differences in the DFT code (91 atoms): 336 s on 16 vCPUs (AMD EPYC)."]}